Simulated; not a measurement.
{"formula": "Ag2BeSiTe4", "space_group": "I-4", "property": "vacancy", "of": {"defect": "Te vacancy", "charge": 0}, "method": {"name": "r²SCAN+rVV10 supercell, relaxed in a fixed cell", "program": "dft", "known_error": "In 25 pure metals the vacancy's energy was 0.3 eV from the measured one on average and up to 1.1 eV off, and five vacancies other than O's in compounds with a gap were 0.2 to 1.1 eV too low; no alloy or metallic compound was checked, and of magnetic compounds only two oxides, whose O vacancies were 0.3 and 0.9 eV too high."}, "notes": ["It is in a supercell of 64 atoms that repeats every 12.5 Å.", "In the compound the chemical potential of Te is at most its element's, and wherever it is lower, the vacancy costs less by as much.", "Only the neutral defect was calculated, though in a crystal with a gap a charged one may cost less.", "The values leave out spin–orbit coupling.", "The remaining notes are on the crystal's structure and ground state.", "r²SCAN+rVV10 puts Cu's and Ag's filled d levels too high, so such a compound's gap is typically 0.6 to 1.1 eV too narrow, and can close.", "With spin–orbit coupling a gap in r²SCAN+rVV10 is usually too narrow, so it needn't be nearer the real one than the gap without."], "values": {"formation_energy_with_its_atom_put_in_its_element_eV": 2.13, "the_same_with_no_atom_moved_eV": 3.36, "element_as": "trigonal Te (space group P3_121)", "change_of_net_moment_muB": 0.0}, "structure": {"cell": {"a": 6.231, "c": 11.378}, "sites": [["Ag", "2a", 0, 0, 0], ["Ag", "2c", 0, 0.5, 0.25], ["Be", "2b", 0, 0, 0.5], ["Si", "2d", 0, 0.5, 0.75], ["Te", "8g", 0.2119, 0.2455, 0.6205]], "relaxed_in": "r²SCAN+rVV10", "starting_structure": "a calculated one from the Alexandria database"}, "ground_state": {"method": "r²SCAN+rVV10", "program": "dft", "energy_above_hull_meV_per_atom": 4, "magnetic_order": "none"}, "notes_on_the_results": {"notes": ["Relaxing moves the nearest atoms: 1 Be by 0.67 Å outwards; 1 Si by 0.37 Å inwards; 2 Ag by 1.03 Å inwards on average. The distances that shorten by 0.4 Å or more, to under 3.6 Å, are 1 Ag–Ag from 4.22 to 2.77 Å, 1 Ag–Si from 4.41 to 2.60 Å, 1 Ag–Si from 4.22 to 2.76 Å and 1 Ag–Ag from 4.22 to 3.59 Å.", "The crystal's gap in r²SCAN+rVV10 is 1.25 eV, and the vacancy leaves no level deep in it, and no free electrons or holes. Its filled levels lie in the valence band or near it, so any electrons that it frees lie that low, which doesn't rule out a deep donor.", "A learned potential (PET-OMat) gave DFT its first guess. It also pushed the atoms around this vacancy to look for other minima, and the lowest that it reached in that way led DFT to the form that counts. Such a search can miss a still lower one. Also relaxed: the same site from its first guess, 0.05 eV higher (its largest move is Ag's 1.61 Å and its shortest new contact is Ag–Si at 2.53 Å); the same site from the undistorted crystal, 0.40 eV higher (its largest move is Be's 0.61 Å)."]}, "run_times": {"this_property": ["The learned potential PET-OMat, relaxations of a supercell with a vacancy (63 atoms, 1 defect position): 67 s on 16 vCPUs (AMD EPYC).", "r²SCAN+rVV10 relaxation in a fixed cell, 4 runs (9 k-points): from 69 s (63 atoms, 5 steps) to 88 s (63 atoms, 7 steps) on 16 vCPUs (AMD EPYC), summing to 5.1 min.", "r²SCAN+rVV10 single point, 9 runs (63 atoms): from 39 s (9 k-points) to 92 s (9 k-points, spin-polarised) on 16 vCPUs (AMD EPYC), summing to 11 min.", "r²SCAN+rVV10 single point, 2 runs (8 atoms): 9 s (72 k-points) and 10 s (128 k-points) on 4 vCPUs (AMD EPYC).", "Together these used 4.7 vCPU-hours.", "Its runs, timed or not, include those on the perfect crystal, but not any shared ones behind its element's energy."]}}